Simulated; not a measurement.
{"formula": "Zn2TeSe", "space_group": "Cm", "property": "point defect", "of": {"defect": "Li on Zn's site", "site": ["Zn", "2a", 0.7463, 0, 0.2215]}, "method": {"name": "r²SCAN+rVV10 supercell at one k-point, searched from several starting structures in PBEsol, corrected for its size, and set against HSE06's band edges", "program": "VASP 6.6.1, with our DFT code for the band edges and the permittivity, and pydefect 0.10.1 for the correction", "known_error": "Twenty-four acceptors' levels were 0.26 eV from measured ones on average, and mostly too deep; formation energies were 0.5 eV off for Schottky and Frenkel pairs, nearly all in halides, and a like calculation of neutral oxygen vacancies was 0.8 eV off."}, "notes": ["Only the nearest neighbours are listed, so longer bonds may be left out.", "The remaining notes are on the crystal's structure and ground state.", "The gap in r²SCAN+rVV10 is typically 20 to 30% too narrow, by our tests.", "With spin–orbit coupling a gap in r²SCAN+rVV10 is usually too narrow, so it needn't be nearer the real one than the gap without."], "caution": "Some of these results are doubtful; see the notes after them.", "values": {"host_band_gap_eV": 2.1, "stable_charges": [0, -1], "transition_levels": [{"charges": "0/-1", "above_valence_band_eV": 0.05, "below_conduction_band_eV": 2.05, "kind": "shallow acceptor"}], "formation_energy_with_fermi_level_at_valence_band_top_eV": {"0": 0.9, "-1": 0.95}, "formation_energy_with_fermi_level_in_mid_gap_eV": -0.1, "growth_for_these_energies": {"favours_the_defect": "most", "chemical_potentials_from_elements_at_0_K_eV": {"Li": -1.84, "Zn": -1.07}, "in_equilibrium_with": ["the phases into which the crystal would decompose, in its place", "elemental Te", "solid ZnSe from the Materials Project", "solid ZnTe from the Materials Project", "solid Li₂Se from the Materials Project"]}}, "structure": {"cell": {"a": 13.736, "b": 4.154, "c": 7.17, "beta": 100.22}, "sites": [["Zn", "2a", 0, 0, 0], ["Zn", "2a", 0.2363, 0, 0.7482], ["Zn", "2a", 0.4827, 0, 0.4668], ["Zn", "2a", 0.7463, 0, 0.2215], ["Te", "2a", 0.4301, 0, 0.8009], ["Te", "2a", 0.6761, 0, 0.54], ["Se", "2a", 0.1819, 0, 0.0543], ["Se", "2a", 0.9276, 0, 0.2906]], "relaxed_in": "r²SCAN+rVV10", "starting_structure": "a calculated one from the Alexandria database"}, "ground_state": {"method": "r²SCAN+rVV10", "program": "our DFT code", "energy_above_hull_meV_per_atom": 18, "magnetic_order": "none"}, "notes_on_the_results": {"notes": ["Charges from +1 to −1 were calculated, in a supercell of 48 atoms whose images lie 11.0 Å apart. There, at one mean-value k-point, away from Γ, VASP relaxed ten defect structures with PBEsol, and then, with r²SCAN+rVV10, the best at each charge that the defect held. A relaxation stops, often at its first step in the second functional, once it is predicted to gain under 4 meV more in the first or 8 meV in the second, and that gain is counted. One that runs out of steps may have up to 50 meV left. The size correction (after Kumagai and Oba) uses a static permittivity of 9.9 to 10.1 by axis. Of three sites it is on the one that is lowest at a charge of −1, by 0.13 and 0.23 eV in PBEsol. Its other charges were started only there, and on another site its levels may differ. Of the four sites that Zn has, only three were calculated.", "Aligned by the mean electrostatic potential, HSE06's valence-band top lies 0.27 eV below r²SCAN+rVV10's, and its conduction-band bottom 0.24 eV above r²SCAN+rVV10's, whose gap is 1.59 eV with the supercell's settings. These values leave out spin–orbit coupling, which narrows the ground state's gap by 0.17 eV. Unless it is said below, a deep level stays put while those edges move, so its depth changes by that edge's shift.", "The level (0/−1) is shallow: no deeper state of its hole was found by a search that began in PBEsol, and a hydrogen-like model with a calculated band mass of 0.36 free-electron masses binds it by roughly 0.049 eV.", "At a charge of −1, it has 3 Se at 2.46 to 2.51 Å and 1 Te at 2.69 Å, where Zn had 3 Se at 2.45 to 2.48 Å and 1 Te at 2.63 Å.", "These energies put the crystal 18 meV per atom above its competing phases of other formulas, which is within the functional's error, so it is taken as level with them, which narrows the chemical potentials' range or fixes them.", "With the Fermi level less than 1.16 eV below the conduction-band bottom its energy is below zero, so it would form until it had pushed the Fermi level back.", "Another form of this crystal is 4 meV per atom lower, so this one may be unstable to a distortion that this supercell can't hold."]}, "run_times": {"this_property": ["Our DFT code, r²SCAN single point, 2 runs (8 atoms): 9 s (60 k-points) and 20 s (192 k-points) on 4 vCPUs (AMD EPYC).", "Our DFT code, r²SCAN single point with band energies, 4 runs (8 atoms): from 11 s (60 k-points, bands at 15 k-points) to 27 s (60 k-points, bands at 108 k-points) on 4 vCPUs (AMD EPYC), summing to 63 s.", "Our DFT code, HSE06 single point with band energies (8 atoms, 64 k-points, bands at 1 k-point): 72 s on 16 vCPUs (AMD EPYC).", "Our DFT code, r²SCAN DFPT Γ-point phonons, permittivity and Born charges with their ground state (8 atoms, 80 k-points, 480-point k-mesh for the density and further k-points of its own for the field's response): 2.2 min on 16 vCPUs (AMD EPYC).", "pydefect, finite-size charge corrections, 9 runs: 2 to 3 s each on 4 vCPUs, summing to 20 s.", "Its runs, timed or not, include those on the perfect crystal, and any on an element, but not those behind its hull of competing phases."]}}